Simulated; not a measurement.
{"formula": "Li2SrGeSe4", "space_group": "I-42m", "property": "electric field gradients and quadrupole couplings", "method": {"name": "r²SCAN", "program": "dft", "known_error": "In our tests on 74 crystals, 83 quadrupole couplings of various elements lay typically 10% from the measured ones, and within 25% four times in five, though small ones can be far off."}, "notes": ["The gradients are for atoms at rest. Vzz is the tensor's principal value of largest size. A coupling is the size of eQVzz/h, for the isotope's tabulated quadrupole moment Q (Stone, IAEA, INDC(NDS)-0833, 2021).", "The remaining notes are on the crystal's structure and ground state.", "The gap in r²SCAN is typically 20 to 30% too narrow, by our tests."], "values": {"sites": {"Li": {"Vzz_1e21_V_per_m2": 0.176, "asymmetry": 0.0, "Vzz_axis": "along c", "isotope": "7Li", "quadrupole_coupling_size_MHz": 0.171, "highest_NQR_line_MHz": 0.085}, "Sr": {"Vzz_1e21_V_per_m2": -0.95, "asymmetry": 0.0, "isotope": "87Sr", "quadrupole_coupling_size_MHz": 7.02, "highest_NQR_line_MHz": 1.17}, "Ge": {"Vzz_1e21_V_per_m2": 0.55, "asymmetry": 0.0, "isotope": "73Ge", "quadrupole_coupling_size_MHz": 2.61, "highest_NQR_line_MHz": 0.435}, "Se": {"Vzz_1e21_V_per_m2": 33.0, "asymmetry": 0.1}}}, "structure": {"cell": {"a": 6.917, "c": 8.12}, "sites": [["Li", "4d", 0, 0.5, 0.25], ["Sr", "2a", 0, 0, 0], ["Ge", "2b", 0, 0, 0.5], ["Se", "8i", 0.1976, 0.1976, 0.334]], "relaxed_in": "r²SCAN", "starting_structure": "a calculated one, made by putting other elements into a structure from the Materials Project or the Crystallography Open Database and relaxing it with the learned potential PET-OMat"}, "ground_state": {"method": "r²SCAN", "program": "dft", "energy_above_hull_meV_per_atom": 0, "magnetic_order": "none"}, "run_times": {"this_property": ["r²SCAN single point with electric field gradients (8 atoms, 192 k-points): 16 s on 4 vCPUs (Intel Xeon)."]}}